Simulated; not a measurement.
{"formula": "NbW4Mo3", "space_group": "Pmmm", "property": "surface energy and work function", "of": {"face": "(0 0 1)", "terminations": ["NbW, with WMo at 2.28 Å beneath it as cut", "WMo, with WMo at 2.22 Å and WMo at 4.43 Å beneath it as cut"]}, "method": {"name": "r²SCAN on a slab", "program": "dft", "known_error": "In our r²SCAN tests, work functions were 0.2 eV too low on average and up to 0.7 (37 faces of 16 crystals), and five elements' mean surface energies within 21% of measurement; compounds' are untested."}, "notes": ["The surface stress is rough: in our test on one face of a metal, it went from 0.8 to 1.9 N/m with the mesh and the thickness.", "The cut breaks 14.0 Nb–Mo (3.19 Å), 14.0 Nb–W (2.79 Å), 14.0 W–Mo (2.77 Å) and 14.0 W–W (3.21 Å) bonds per nm², for the two new faces together.", "The slab's two sides differ, so its energy and stress are their means, and any pair of numbers is in the order of the terminations.", "The slab is bare and stoichiometric. A learned potential (PET-OMat) chose its cut and starting positions, from which r²SCAN relaxed it, with its middle held. A reconstruction may have been missed, and no other thickness was tried.", "The values leave out spin–orbit coupling."], "structure": {"cell": {"a": 3.176, "b": 4.489, "c": 8.993}, "sites": [["Nb", "1a", 0, 0, 0], ["W", "1f", 0.5, 0.5, 0], ["W", "1h", 0.5, 0.5, 0.5], ["W", "2s", 0.5, 0, 0.2548], ["Mo", "1c", 0, 0, 0.5], ["Mo", "2r", 0, 0.5, 0.2522]], "relaxed_in": "r²SCAN", "starting_structure": "a calculated one from the Alexandria database", "slab": {"atoms": 16, "thickness_A": 18.0, "surface_cell": {"a": 3.18, "b": 4.49, "gamma": 90.0}}}, "values": {"mean_surface_energy_J_per_m2": 3.14, "work_function_eV": [4.71, 4.67], "mean_tensile_surface_stress_averaged_over_directions_N_per_m": 3.9, "outer_atoms_move_out_from_slab_middle_A": [{"Nb": 0.03, "W": -0.15}, {"W": -0.09, "Mo": -0.06}]}, "ground_state": {"method": "r²SCAN", "program": "dft", "energy_above_hull_meV_per_atom": 28, "magnetic_order": "none"}, "run_times": {"this_property": ["The learned potential PET-OMat, first guess at the structure, which DFT may not use (8 atoms): 9 s on 4 vCPUs (AMD EPYC).", "The learned potential PET-OMat, screening and relaxations of candidate slabs, 3 runs (at most 112 atoms): from 18 s (1 face) to 97 s (12 faces) on 16 vCPUs (AMD EPYC), summing to 2.5 min.", "r²SCAN relaxation in a fixed cell, 4 runs (cell with vacuum): from 30 s (24 atoms, 60 k-points, 4 steps) to 83 s (24 atoms, 48 k-points, 5 steps) on 16 vCPUs, summing to 3.1 min.", "r²SCAN single point, 7 runs: from 10 s (8 atoms, 1,872 k-points) to 52 s (16 atoms, 234 k-points, cell with vacuum) on 16 vCPUs, summing to 3.3 min.", "Together these used 2.4 vCPU-hours.", "These runs were for 4 cuts of its faces together."]}}